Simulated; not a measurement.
{"formula": "CH2N6O2", "space_group": "P-1", "property": "Bader charges", "method": {"name": "r²SCAN+rVV10, with Bader's analysis of the density", "program": "our DFT code", "known_error": "In our tests on over 100 crystals, our DFT code's and VASP's mean charges of an element differed by 0.01 e in the median, and by about 0.3 e at most, in perchlorates, where our DFT code's match a calculation with all the electrons."}, "notes": ["Sites are numbered by element in the order of the structure's list, and are given only where an element's atoms differ by 0.05 e or more.", "A Bader charge is not an oxidation state: in a salt it's usually smaller, and in an alloy it also counts how the atoms share the space.", "Our own script averages the atoms' charges, and gives any maximum of the density on a bond between two like atoms of a non-metal or metalloid to those atoms.", "The remaining notes are on the crystal's structure and ground state.", "In a crystal of molecules, the gap in r²SCAN+rVV10 was typically 35 to 45% narrower than by G₀W₀ in our tests."], "structure": {"cell": {"a": 7.058, "b": 7.686, "c": 9.678, "alpha": 74.1, "beta": 69.17, "gamma": 81.3}, "sites": [["C", "2i", 0.0523, 0.4912, 0.2242], ["C", "2i", 0.2973, -0.002, 0.7493], ["H", "2i", 0.1329, 0.8271, 0.9372], ["H", "2i", 0.2037, 0.6516, 0.2792], ["H", "2i", 0.3492, 0.537, 0.1367], ["H", "2i", 0.361, 0.8926, 0.9425], ["O", "2i", 0.1522, 0.2418, 0.9628], ["O", "2i", 0.2609, 0.7893, 0.3829], ["O", "2i", 0.3653, 0.3719, 0.0111], ["O", "2i", 0.3988, 0.9612, 0.1589], ["N", "2i", 0.0281, 0.3807, 0.147], ["N", "2i", 0.1217, 0.4662, 0.6632], ["N", "2i", 0.145, 0.0016, 0.689], ["N", "2i", 0.1732, 0.096, 0.5577], ["N", "2i", 0.1741, 0.1738, 0.4411], ["N", "2i", 0.19, 0.3317, 0.0373], ["N", "2i", 0.2133, 0.5691, 0.2097], ["N", "2i", 0.2803, 0.5196, 0.6613], ["N", "2i", 0.2666, 0.8899, 0.8853], ["N", "2i", 0.4005, 0.8853, 0.2888], ["N", "2i", 0.4344, 0.5574, 0.6473], ["N", "2i", 0.4507, 0.1033, 0.6587]], "relaxed_in": "r²SCAN+rVV10", "starting_structure": "a measured one from the Crystallography Open Database"}, "values": {"mean_charges_e": {"C": 1.72, "H": 0.52, "O": -0.53, "N": -0.28}, "charges_of_unlike_sites_e": {"N1": -0.68, "N2": -0.45, "N3": -0.44, "N4": -0.13, "N5": 0.19, "N6": 0.67, "N7": -1.31, "N8": -0.13, "N9": -1.29, "N10": 0.65, "N11": 0.2, "N12": -0.67}, "mean_basin_volumes_Å3": {"C": 4.6, "H": 2.5, "O": 15.1, "N": 12.9}}, "ground_state": {"method": "r²SCAN+rVV10", "program": "our DFT code", "energy_above_hull_meV_per_atom": 598, "magnetic_order": "none"}, "notes_on_the_results": {"notes": ["The remaining notes are on the crystal's structure and ground state.", "Its volume ends 7% smaller than in the measured structure from which it began. The calculation leaves out thermal and zero-point expansion."]}, "run_times": {"this_property": ["Our DFT code, r²SCAN+rVV10 single point with Bader charges (44 atoms, 96 k-points): 31 s on 16 vCPUs (AMD EPYC)."]}}